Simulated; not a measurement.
{"formula": "Mg2MnTi3S8", "space_group": "R-3m", "property": "relaxed structure and formation energy", "method": {"name": "r²SCAN", "program": "dft", "known_error": "On magnetic metals in our tests, it missed measured formation enthalpies by 0.08 eV per atom and volumes by 2% on average. Its competing phases and elements may have used any of our builds. Put on one zero, their energies agreed within 0.13 meV per atom in nine of ten, but about one magnetic run in fifty ended in another state."}, "notes": ["A learned potential took the relaxation's first steps, and DFT finished it. No distortion of lower symmetry was looked for, except any that an order of spins or orbitals brings, so the crystal may be unstable against one.", "The hull is built from a list of measured and predicted phases of these elements, in the same method. Most of those were relaxed by a learned potential and then loosely by DFT, which in a few left the potential's cell as it was.", "In our tests the cohesive energies of 22 transition metals missed by 0.4 eV per atom on average, and a compound carries its elements' errors in proportion.", "The states at the Fermi level are averaged over about 0.1 eV.", "A label such as S1 counts that element's sites, in the structure's order.", "Our list of phases has no other structure of this formula, so none was compared.", "The relaxed crystal is itself among the listed phases, one from the Materials Project.", "Without a U, r²SCAN can turn an insulating sulfide or selenide with moments into a metal, as r²SCAN did GaV₄S₈ in our tests, though most such metals had no gap in HSE06 either.", "r²SCAN can give a metal moments that are too large, or that the real one lacks, and can choose the wrong order."], "caution": "Some of these results are doubtful; see the notes after them.", "structure": {"cell": {"a": 7.261, "c": 18.287}, "sites": [["Mg", "6c", 0, 0, 0.3757], ["Mn", "3a", 0, 0, 0], ["Ti", "9d", 0.5, 0, 0.5], ["S", "6c", 0, 0, 0.2418], ["S", "18h", 0.1546, 0.8454, 0.0894]], "relaxed_in": "r²SCAN", "before_relaxation": {"source": "a calculated one from the Alexandria database", "space_group": "R-3m", "cell": {"a": 7.25, "c": 18.365}, "sites": [["Mg", "6c", 0, 0, 0.3749], ["Mn", "3a", 0, 0, 0], ["Ti", "9d", 0.5, 0, 0.5], ["S", "6c", 0, 0, 0.2415], ["S", "18h", 0.1534, 0.8466, 0.0885]]}}, "values": {"formation_energy_eV_per_atom": -1.49, "energy_above_hull_meV_per_atom": 67, "cohesive_energy_eV_per_atom": 4.66, "band_gap_eV": 0.0, "states_at_fermi_level_per_eV_per_atom": 0.33, "unenhanced_sommerfeld_coefficient_mJ_per_K2_per_mol_of_atoms": 0.78, "density_g_per_cm3": 3.0, "volume_Å3_per_atom": 19.88, "magnetic_order": "ferromagnetic", "kind_of_order_is_decided_in_this_method": false, "net_moment_μB_per_formula_unit": 7.0, "dimensions_of_bonding": 3, "is_polar": false, "nearest_neighbours_Å": {"Mg–S": 2.41, "Ti–S": 2.47, "Mn–S": 2.54}, "neighbours": {"Mg": "4 S (3 at 2.41 and 1 at 2.45 Å) [MgS₄ tetrahedron]", "Mn": "6 S at 2.54 Å [MnS₆ octahedron, angles 83 to 97°]", "Ti": "6 S (4 at 2.47 and 2 at 2.51 Å) [TiS₆ octahedron, angles 86 to 94°]", "S1": "1 Mg at 2.45 Å and 3 Ti at 2.51 Å", "S2": "1 Mg at 2.41 Å, 2 Ti at 2.47 Å and 1 Mn at 2.54 Å"}, "shortest_distances_of_other_pairs_Å": {"Ti–Ti": 3.63, "Mn–Ti": 3.7}, "lowest_mixture_of_other_formulas": [{"formula": "MnTi3S6", "space_group": "R-3", "share_of_atoms": 0.714, "formation_energy_eV_per_atom": -1.509, "structure_is_by_analogy": true}, {"formula": "MgS", "space_group": "Fm-3m", "share_of_atoms": 0.286, "formation_energy_eV_per_atom": -1.677, "structure_is_from": "the Materials Project"}], "energy_above_that_mixture_meV_per_atom": 67}, "notes_on_the_results": {"notes": ["Through its 4 S, Mg shares corners with 3 Mn and 9 Ti. Through its 6 S, Mn shares edges with 6 Ti, and corners with 6 Mg. Through its 6 S, Ti shares edges with 2 Mn and 4 Ti, and corners with 6 Mg.", "The formation energy is relative to hcp Mg, antiferromagnetic δ-Mn (lower in r²SCAN than its usual form), ω-Ti (lower in r²SCAN than its usual form) and orthorhombic S₈.", "The magnetic order is undecided, since the lowest states are too close to rank with confidence."]}, "run_times": {"relaxation_and_ground_state": ["The learned potential PET-OMat, first guess at the structure, which DFT may not use (14 atoms): 9 s on 4 vCPUs (AMD EPYC).", "r²SCAN single point, 4 runs (14 atoms, spin-polarised): from 10 s to 17 s (both of those: 4×4×4 k-mesh, light settings) on 4 vCPUs (AMD EPYC), summing to 53 s.", "r²SCAN single point, 14 runs (spin-polarised): from 7 s (14 atoms, 196 k-points, light settings) to 74 s (28 atoms, 108 k-points, light settings) on 16 vCPUs (AMD EPYC), summing to 5.9 min.", "r²SCAN relaxation, 3 runs (spin-polarised): from 10 s (14 atoms, 5×5×5 k-mesh, 6 steps) to 52 s (56 atoms, 49 k-points, 5 steps) on 16 vCPUs (AMD EPYC), summing to 88 s.", "r²SCAN single point with band energies, 2 runs (14 atoms, 400 k-points, spin-polarised): 14 s (bands at 3 k-points) and 28 s (bands at 101 k-points) on 16 vCPUs (AMD EPYC).", "Together these used 2.2 vCPU-hours."]}}